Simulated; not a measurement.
{"formula": "MnSbSe2Br", "space_group": "Pnma", "property": "refractive index and optical absorption", "method": {"name": "r²SCAN+rVV10 by independent particles, moved to HSE06's gap, without excitons, local fields, phonons or spin–orbit coupling", "program": "dft", "known_error": "We have no test on magnets, and in our tests on 54 other crystals with direct gaps over 1.2 eV, it missed the refractive index measured below the gap by 3% on average."}, "notes": ["In a magnet one shift for all transitions is crude, and those within an ion's own shell, which colour many such crystals, are missing. Its magnetic order, with its orbitals, has less symmetry than the given structure, and so adds to any difference between polarisations. Domains, or warmth, would average that part out. If p, d or f levels of Sb form a band edge, spin–orbit coupling mixes them, which can brighten a weak or forbidden transition, though not one that parity forbids, and can shrink the spread between polarisations.", "Spin–orbit coupling, which is left out, narrows the band gap by an estimated 0.10 eV, and may move the onsets by as much.", "The onsets share the error of HSE06's gap. We have no test on such magnets, and in our tests on 44 magnetic insulators of 3d metals HSE06 missed the measured gap by 0.7 eV on average.", "The remaining notes are on the crystal's structure and ground state.", "Without a U, the gap in r²SCAN+rVV10 of a compound with moments on an open d shell can be several times too narrow.", "r²SCAN+rVV10 can choose the wrong magnetic order, or give one to a crystal that really has none."], "caution": "Some of these results are doubtful; see the notes after them.", "structure": {"cell": {"a": 9.896, "b": 3.964, "c": 12.817}, "sites": [["Mn", "4c", 0.0032, 0.25, 0.2359], ["Sb", "4c", 0.3124, 0.25, 0.9621], ["Se", "4c", 0.0558, 0.25, 0.6168], ["Se", "4c", 0.2463, 0.25, 0.3219], ["Br", "4c", 0.4338, 0.25, 0.6108]], "relaxed_in": "r²SCAN+rVV10", "starting_structure": "a measured one from the Crystallography Open Database"}, "values": {"refractive_index_at_long_wavelengths": 3.04, "electronic_permittivity": 9.27, "refractive_index_at_589_nm": 3.56, "refractive_index_at_589_nm_by_polarisation": {"along a": 3.25, "along b": 3.84, "along c": 3.57}, "birefringence_at_long_wavelengths": 0.344, "birefringence_at_589_nm": 0.593, "abbe_number": null, "onset_of_direct_absorption_at_1_per_μm_eV": 2.36, "onset_above_band_gap_eV": 0.3, "onset_of_direct_absorption_at_10_per_μm_eV": 2.64, "direct_absorption_at_589_nm_per_μm": 0, "efficiency_of_an_ideal_solar_cell_0.5_μm_thick_by_direct_absorption_percent": 13.0}, "ground_state": {"method": "r²SCAN+rVV10", "program": "dft", "energy_above_hull_meV_per_atom": 0, "magnetic_order": "antiferromagnetic"}, "notes_on_the_results": {"notes": ["Every transition is moved up by 0.59 eV, which makes the least direct gap 2.28 eV, as in HSE06. The band gap in HSE06 is 2.06 eV, and without phonons nothing is absorbed between the two.", "The transition across r²SCAN+rVV10's least direct gap is forbidden or nearly so: its Kane energy 2|p|²/m is under 0.01 eV. The first transition at that point whose mean Kane energy is 1 eV or more lies 0.41 eV higher.", "Some polarisation reaches 1 per μm at 2.33 eV, and at 2.41 eV all of them do, a spread of 0.08 eV. By axis, it is first reached at 2.33 eV along a, 2.42 eV along b and 2.33 eV along c.", "Up to 9 eV, the mean ε₂, smoothed, has a peak of 14 at 4.2 eV.", "The mean index rises by 0.8097 from 656 to 486 nm, for an Abbe number of 3.2, which doesn't count, since the crystal absorbs at or near those wavelengths.", "Sunlight (AM1.5G) offers 13.4 mA/cm² above the band gap of 2.06 eV, of which a film 500 nm thick on a mirror, with no reflection at its front, absorbs 8.1 by direct transitions. With only the radiative loss of a perfect absorber with that gap, a film's efficiency would be 13.0%.", "The order of its spins splits polarisations that the given structure makes alike, so the spread of the onsets is unsure, and the birefringence may owe something to that order."]}, "run_times": {"this_property": ["HSE06 single point with band energies (40 atoms, 4 k-points, bands at 8 k-points, spin-polarised): 3.5 min on 32 vCPUs (AMD EPYC).", "r²SCAN+rVV10 single point with independent-particle optics, 2 runs (40 atoms, 54 k-points, spin-polarised): 2.7 min (1 k-point for the optics, 109 empty bands) and 1.7 h (222 empty bands) on 16 vCPUs (AMD EPYC).", "Together these used 30 vCPU-hours."]}}